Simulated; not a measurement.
{"formula": "C13H11CdCl2NO5", "space_group": "P2_1", "property": "orbital make-up of the electronic states", "method": {"name": "r²SCAN+rVV10, with Löwdin's projections of the states", "program": "our DFT code", "known_error": "In our tests on 61 crystals, our DFT code and VASP agreed within 0.05 eV on a centre and 1 point on a share nine times in ten, but another choice of orbitals often changes a share by 10 to 60% of itself, and typically moves a centre by 0.1 eV, or by 0.3 for an early metal's d and 0.7 for a metal's p."}, "notes": ["Our DFT code projects the states on free atoms' orbitals, made orthogonal by Löwdin's method, and our own script averages over energy, so counts and shares are approximate.", "A shell's centre is the mean energy of the middle 80% of its filled states, over all its element's atoms, and its marks are the means around their 10% and 90% points. Its count includes its share of the bonds, so a formally empty shell has one too.", "In our tests against measurement (in arXiv:1505.05245 and arXiv:2007.11150), r²SCAN put the d states of Zn and Cd 1.6 to 3.2 eV too high.", "Energies are from the valence-band top, and states are counted down to −12 eV, or −17 for Cd 4d. A shell may have gaps between its marks, so its centre is a mean and needn't be a level. Weight in a distant band can pull a mark far out, and the centre too.", "The shares of the highest filled and the lowest empty state are means over any states that are degenerate with them. Those within 0.3 eV can differ, since a flatter band nearby can outweigh that state.", "The rest of the states lies in shells that aren't named, such as most elements' outer s, or in no orbital, as between the atoms. Most metals' empty p shells aren't projected on, so their neighbours' counts and shares take in part of that weight.", "The remaining notes are on the crystal's structure and ground state.", "The gap in r²SCAN+rVV10 is typically 20 to 30% too narrow, by our tests."], "caution": "Some of these results are doubtful; see the notes after them.", "values": {"filled_shells": {"N 2p": {"electrons_per_atom": 3.5, "centre_eV": -6.71, "lower_mark_eV": -11.1, "upper_mark_eV": -2.4}, "H 1s": {"electrons_per_atom": 0.6, "centre_eV": -5.97, "lower_mark_eV": -9.8, "upper_mark_eV": -3.1}, "Cd 4d": {"electrons_per_atom": 10.0, "centre_eV": -6.3, "lower_mark_eV": -6.8, "upper_mark_eV": -5.1}, "C 2p": {"electrons_per_atom": 2.7, "centre_eV": -4.73, "lower_mark_eV": -9.7, "upper_mark_eV": -0.8}, "O 2p": {"electrons_per_atom": 4.8, "centre_eV": -3.24, "lower_mark_eV": -7.3, "upper_mark_eV": -0.4}, "Cl 3p": {"electrons_per_atom": 5.7, "centre_eV": -1.25, "lower_mark_eV": -2.9, "upper_mark_eV": -0.3}}, "shares_within_0.3_eV_of_the_valence_band_top_percent": {"O 2p": 44, "C 2p": 31, "Cl 3p": 21, "Cd 4d": 2, "the rest": 2}, "shares_within_0.3_eV_of_the_conduction_band_bottom_percent": {"C 2p": 76, "N 2p": 15, "O 2p": 5, "the rest": 4}, "shares_of_the_highest_filled_state_percent": {"C 2p": 47, "O 2p": 27, "Cl 3p": 22, "Cd 4d": 2, "the rest": 1}, "shares_of_the_lowest_empty_state_percent": {"C 2p": 76, "N 2p": 14, "O 2p": 6, "the rest": 3}}, "structure": {"cell": {"a": 7.793, "b": 6.932, "c": 13.344, "beta": 103.75}, "sites": [["N", "2a", 0.0196, 0.0109, 0.3473], ["H", "2a", 0.0558, 0.29, 0.3005], ["H", "2a", 0.0222, 0.2329, 0.6082], ["H", "2a", 0.1354, 0.0152, 0.4036], ["H", "2a", 0.0897, 0.9139, 0.125], ["H", "2a", 0.2195, 0.4414, 0.1104], ["H", "2a", 0.2374, 0.7924, 0.8268], ["H", "2a", 0.3188, 0.2126, 0.7304], ["H", "2a", 0.3365, 0.0906, 0.8855], ["H", "2a", 0.3971, 0.3299, 0.2487], ["H", "2a", 0.3714, 0.5524, 0.2476], ["H", "2a", 0.3709, 0.5871, 0.9912], ["Cd", "2a", 0.4909, 0.6944, 0.4961], ["C", "2a", 0.0252, 0.0044, 0.9178], ["C", "2a", 0.0323, 0.6672, 0.7117], ["C", "2a", 0.0782, 0.3506, 0.6587], ["C", "2a", 0.1931, 0.6649, 0.7816], ["C", "2a", 0.196, 0.0008, -0.0031], ["C", "2a", 0.2079, 0.9512, 0.0998], ["C", "2a", 0.241, 0.3428, 0.7271], ["C", "2a", 0.3015, 0.5022, 0.7895], ["C", "2a", 0.3478, 0.0523, 0.9653], ["C", "2a", 0.3713, 0.9552, 0.17], ["C", "2a", 0.3851, 0.9392, 0.2842], ["C", "2a", 0.4756, 0.5024, 0.8628], ["C", "2a", 0.4891, 0.552, 0.9656], ["O", "2a", 0.0158, 0.0562, 0.8292], ["O", "2a", 0.1126, 0.4443, 0.0488], ["O", "2a", 0.3856, 0.4429, 0.2039], ["O", "2a", 0.3781, 0.7758, 0.3239], ["O", "2a", 0.403, 0.0984, 0.3313], ["Cl", "2a", 0.2487, 0.4369, 0.4672], ["Cl", "2a", 0.2951, 0.9455, 0.5621]], "relaxed_in": "r²SCAN+rVV10", "starting_structure": "a measured one from the Crystallography Open Database"}, "ground_state": {"method": "r²SCAN+rVV10", "program": "our DFT code", "energy_above_hull_meV_per_atom": 168, "magnetic_order": "none"}, "notes_on_the_results": {"notes": ["What a shell has below the lowest energy that is counted, as in the 2s bands of N, O and F, is left out, so its count can be short. That limit may run through a band here, so the marks and centres of N 2p may depend on it.", "The remaining notes are on the crystal's structure and ground state.", "Its volume ends 7% smaller than in the measured structure from which it began. The calculation leaves out thermal and zero-point expansion."]}, "run_times": {"this_property": ["Our DFT code, r²SCAN+rVV10 single point with density of states (66 atoms, 48 k-points, 320-point k-mesh for the density of states): 4.5 min on 16 vCPUs (AMD EPYC)."]}}